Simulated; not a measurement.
{"formula": "Ba2Cu2In", "space_group": "Cmmm", "property": "orbital make-up of the electronic states", "method": {"name": "r²SCAN, with Löwdin's projections of the states", "program": "our DFT code", "known_error": "In our tests on 61 crystals, our DFT code and VASP agreed within 0.05 eV on a centre and 1 point on a share nine times in ten, but another choice of orbitals often changes a share by 10 to 60% of itself, and typically moves a centre by 0.1 eV, or by 0.3 for an early metal's d and 0.7 for a metal's p."}, "notes": ["Our DFT code projects the states on free atoms' orbitals, made orthogonal by Löwdin's method, and our own script averages over energy, so counts and shares are approximate.", "A shell's centre is the mean energy of the middle 80% of its filled states, over all its element's atoms, and its marks are the means around their 10% and 90% points. Its count includes its share of the bonds, so a formally empty shell has one too.", "Energies are from the Fermi level, and states are counted down to −12 eV, or −17 for Ba 5p, In 5s and In 5p. A shell may have gaps between its marks, so its centre is a mean and needn't be a level. Weight in a distant band can pull a mark far out, and the centre too.", "Densities of states are of both spins, and are converged to about 5%, except beside narrow peaks and in dips. Those at the Fermi level are averaged over about 0.1 eV, so beside a steep edge they take in its tail.", "The rest of the states lies in shells that aren't named, such as most elements' outer s, or in no orbital, as between the atoms. Most metals' empty p shells aren't projected on, so their neighbours' counts and shares take in part of that weight.", "The empty d shell of Ba is projected on for the shares, and not for the counts.", "The d shell of Ba is wide enough to take in part of the neighbours' states, so its weight at the Fermi level can be too high.", "These states are calculated without spin–orbit coupling, which would split Ba 5p and In 5p."], "structure": {"cell": {"a": 4.316, "b": 15.774, "c": 4.372}, "sites": [["Ba", "4i", 0, 0.1286, 0], ["Cu", "4j", 0, 0.2891, 0.5], ["In", "2c", 0.5, 0, 0.5]], "relaxed_in": "r²SCAN", "starting_structure": "a calculated one from the Alexandria database"}, "values": {"filled_shells": {"Ba 5p": {"electrons_per_atom": 6.0, "centre_eV": -13.87, "lower_mark_eV": -14.1, "upper_mark_eV": -13.7}, "Cu 3d": {"electrons_per_atom": 9.9, "centre_eV": -2.82, "lower_mark_eV": -3.4, "upper_mark_eV": -2.2}, "In 5s": {"electrons_per_atom": 1.7, "centre_eV": -5.06, "lower_mark_eV": -5.8, "upper_mark_eV": -2.9}, "In 5p": {"electrons_per_atom": 2.6, "centre_eV": -1.11, "lower_mark_eV": -5.2, "upper_mark_eV": -0.2}}, "states_at_the_fermi_level_per_eV_per_atom": 0.62, "mean_states_per_eV_per_atom_in_ranges_from_the_fermi_level": {"−1.5 to 0 eV": 0.54, "−0.3 to 0 eV": 0.58, "0 to 0.3 eV": 0.63, "0 to 1.5 eV": 0.78}, "shares_at_the_fermi_level_percent": {"Ba 5d": 40, "In 5p": 32, "Cu 3d": 4, "In 5s": 1, "the rest": 23}, "states_at_the_fermi_level_per_eV_per_atom_of_its_element": {"Ba 5d": 0.62, "Cu 3d": 0.058, "In 5s": 0.039, "In 5p": 1.0}}, "ground_state": {"method": "r²SCAN", "program": "our DFT code", "energy_above_hull_meV_per_atom": 97, "magnetic_order": "none"}, "notes_on_the_results": {"notes": ["Within 1.5 eV of the Fermi level the density of states, per eV and atom and averaged over about 0.1 eV, is highest (1.17) at +1.35 eV. Within 1.5 eV of the Fermi level it is lowest (0.40) at −1.30 eV."]}, "run_times": {"this_property": ["Our DFT code, r²SCAN single point with density of states, 2 runs (5 atoms, 648 k-points, 3,840-point k-mesh for the density of states): 24 to 26 s each on 16 vCPUs (AMD EPYC).", "Of these, the runs added for the analysis of the shells (methods run: r²SCAN) used 6.9 vCPU-minutes.", "Of these, the runs added for the analysis of the Fermi level (methods run: r²SCAN) used 6.4 vCPU-minutes.", "A calculation may also rest on runs that weren't added for it."]}}